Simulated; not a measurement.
{"material": "amorphous La₀.₆Sc₀.₄O₁.₅ on AlGaAs₂", "family": "amorphous insulators on silicon, germanium and other cubic channels", "design": {"channel": "AlGaAs2", "host": "La", "guest": "Sc", "share": 0.4, "nitrogen": 0}, "what": "one cell of amorphous La₀.₆Sc₀.₄O₁.₅", "formula": "La24Sc16O60", "method": "Quenched from the melt with the learned potential PET-MAD, which also gave the vibrations, and relaxed with its cell in r²SCAN (our DFT code). The gap with vibrations is from one snapshot, so its difference from the gap at rest is noisy. A gap is at Γ. It passes over one filled level for every 20 anions, and up to as many empty ones that are spread over fewer than ten atoms. The optical permittivity is from r²SCAN in VASP.", "check_against_measurements": {"summary": "This method failed its check, against internal photoemission from one group on 12 channels and photoemission from seven groups on silicon. Between channels, a change in the insulator's conduction edge over the channel's valence edge was 0.68 eV off (root mean square), where 0.5 was allowed and predicting no change gives 0.70. A change of insulator was 0.69 eV off for electrons, against 0.64, and 0.87 for holes, against 0.92. Without silica, both were about twice as far off as predicting no change. Against internal photoemission, the conduction edges of insulators other than silica lay 0.5 eV too low on silicon, on average, and 0.5 eV too high on germanium. Barriers for holes were 0.7 eV too high on average, and Al₂O₃'s and HfO₂'s on silicon 0.9 to 2.3 eV too high. Nine of the alloy channels weren't compared, SiGe among them. The channel's gap, which the barrier for electrons subtracts, is unchecked, as are the density, the permittivity and the bonds.", "properties": {}}, "caveats": ["By our own rule, a cell is partly crystallised if its cations' strongest Bragg peak is over half a perfect crystal's. Glassy ones have 0.15 to 0.4 of it, and some lie between.", "The hybrid's gaps of these glasses can miss those of real films by about 2 eV either way. Silica's is 9.9 eV against a measured 8.9 (Afanas'ev and Stesmans, 2000)."], "quench_ps": 13.8, "partly_crystallised": false, "density_g_cm3": 5.3, "optical_permittivity_zz": 4.222, "gap_ev": {"r2scan": 4.124, "hse06": 5.139, "dielectric_dependent_pbe0": 5.766, "dielectric_dependent_pbe0_with_vibrations": 5.305}, "cations": {"La": {"anions_around": 6.667, "median_bond_angstrom": 2.478}, "Sc": {"anions_around": 5.5, "median_bond_angstrom": 2.091}}, "largest_force_left_ev_angstrom": 0.046, "structure_from_learned_potential": {"lattice_angstrom": [[11.609, 0.0, 0.0], [0.0, 11.609, 0.0], [0.0, 0.0, 11.609]], "sites_fractional": [["Sc", 0.8306, 0.426, 0.3438], ["Sc", 0.0483, 0.0206, 0.6375], ["O", 0.8145, 0.8137, 0.2463], ["La", 0.0948, 0.1878, 0.9019], ["La", 0.2275, 0.8778, 0.3928], ["O", 0.3303, 0.1974, 0.126], ["Sc", 0.9219, 0.2169, 0.1317], ["La", 0.5531, 0.4066, 0.7697], ["O", 0.8315, 0.0997, 0.2393], ["O", 0.1162, 0.5558, 0.8432], ["Sc", 0.4407, 0.8294, 0.0586], ["O", 0.8162, 0.2788, 0.9911], ["Sc", 0.8016, 0.9367, 0.6339], ["La", 0.5851, 0.9387, 0.8241], ["O", 0.3333, 0.6928, 0.3565], ["O", 0.2708, 0.0913, 0.3525], ["O", 0.2106, 0.5519, 0.1156], ["Sc", 0.2928, 0.5432, 0.2809], ["O", 0.9868, 0.5886, 0.0501], ["O", 0.5527, 0.7018, 0.4474], ["La", 0.0643, 0.7041, 0.6995], ["La", 0.6972, 0.1165, 0.4006], ["Sc", 0.7175, 0.687, 0.8805], ["O", 0.0524, 0.9543, 0.3248], ["O", 0.497, 0.7917, 0.6772], ["O", 0.7627, 0.3707, 0.7371], ["O", 0.7358, 0.5418, 0.9867], ["O", 0.0739, 0.334, 0.0524], ["La", 0.6606, 0.3668, 0.0991], ["O", 0.6359, 0.0044, 0.609], ["Sc", 0.9636, 0.1041, 0.3726], ["O", 0.2995, 0.2624, 0.6058], ["La", 0.2153, 0.4052, 0.7252], ["O", 0.0244, 0.3265, 0.7791], ["La", 0.7129, 0.9399, 0.1338], ["La", 0.4337, 0.1255, 0.6092], ["Sc", 0.0416, 0.5409, 0.4387], ["Sc", 0.2232, 0.9039, 0.8774], ["O", 0.1866, 0.9313, 0.5805], ["La", 0.8011, 0.6423, 0.1535], ["O", 0.8821, 0.3805, 0.1872], ["O", 0.0981, 0.4202, 0.5551], ["Sc", 0.3374, 0.8732, 0.6476], ["La", 0.9223, 0.3142, 0.6042], ["La", 0.7494, 0.1873, 0.83], ["La", 0.9137, 0.8144, 0.4058], ["O", 0.9372, 0.5721, 0.2988], ["O", 0.8314, 0.2667, 0.4249], ["O", 0.5641, 0.4729, 0.5637], ["O", 0.8775, 0.4962, 0.5067], ["O", 0.5625, 0.7638, 0.1618], ["O", 0.2454, 0.0223, 0.9898], ["O", 0.7495, 0.8457, 0.7799], ["O", 0.4103, 0.9099, 0.4937], ["O", 0.8822, 0.0817, 0.722], ["O", 0.3623, 0.8917, 0.2177], ["O", 0.5089, 0.1929, 0.4453], ["La", 0.2002, 0.2783, 0.4273], ["La", 0.5274, 0.387, 0.375], ["O", 0.2758, 0.7256, 0.7021], ["O", 0.5086, 0.339, 0.9677], ["Sc", 0.1412, 0.6501, 0.9811], ["O", 0.963, 0.8688, 0.662], ["O", 0.0537, 0.2016, 0.2628], ["O", 0.1403, 0.4552, 0.3165], ["O", 0.0494, 0.1614, 0.5213], ["Sc", 0.0428, 0.4673, 0.1658], ["Sc", 0.5823, 0.8567, 0.5243], ["O", 0.5121, 0.9861, 0.037], ["O", 0.5991, 0.2286, 0.2345], ["O", 0.1049, 0.014, 0.7981], ["O", 0.4209, 0.4526, 0.2086], ["O", 0.7532, 0.7937, 0.5372], ["O", 0.2739, 0.278, 0.8759], ["O", 0.685, 0.4812, 0.2797], ["O", 0.3674, 0.9785, 0.7816], ["O", 0.544, 0.1764, 0.7761], ["O", 0.6046, 0.601, 0.7738], ["La", 0.7282, 0.599, 0.607], ["La", 0.1642, 0.0619, 0.1695], ["O", 0.3137, 0.7554, 0.9496], ["O", 0.996, 0.0799, 0.0402], ["O", 0.74, 0.024, 0.9449], ["O", 0.083, 0.7948, 0.8962], ["La", 0.4124, 0.1398, 0.9406], ["O", 0.5466, 0.7692, 0.9198], ["La", 0.4074, 0.6075, 0.5441], ["La", 0.4453, 0.0876, 0.2606], ["Sc", 0.4869, 0.7896, 0.3084], ["La", 0.9132, 0.4657, 0.8943], ["O", 0.386, 0.5208, 0.7588], ["O", 0.7968, 0.7895, 0.0082], ["O", 0.8592, 0.6228, 0.7735], ["O", 0.0775, 0.699, 0.487], ["La", 0.317, 0.3853, 0.0513], ["O", 0.5913, 0.9404, 0.3429], ["O", 0.8612, 0.0031, 0.4774], ["Sc", 0.4343, 0.6843, 0.812], ["La", 0.9134, 0.9181, 0.8944], ["O", 0.3444, 0.458, 0.4312]]}, "structure_after_r2scan": {"lattice_angstrom": [[11.678, -0.167, 0.093], [-0.167, 11.429, 0.24], [0.093, 0.24, 11.776]], "sites_fractional": [["Sc", 0.8395, 0.4269, 0.343], ["Sc", 0.0502, 0.0211, 0.6403], ["O", 0.8116, 0.8131, 0.2414], ["La", 0.0962, 0.1914, 0.9071], ["La", 0.2195, 0.8746, 0.4022], ["O", 0.332, 0.2005, 0.1226], ["Sc", 0.922, 0.2179, 0.1301], ["La", 0.5457, 0.3964, 0.7705], ["O", 0.8312, 0.1027, 0.2433], ["O", 0.1116, 0.5582, 0.8396], ["Sc", 0.432, 0.8288, 0.0576], ["O", 0.8171, 0.2787, 0.9922], ["Sc", 0.7973, 0.9379, 0.6321], ["La", 0.5808, 0.9365, 0.8196], ["O", 0.3271, 0.6889, 0.3523], ["O", 0.2687, 0.0965, 0.3625], ["O", 0.2193, 0.5493, 0.1077], ["Sc", 0.2992, 0.5398, 0.2701], ["O", 0.9964, 0.5906, 0.0497], ["O", 0.5478, 0.7029, 0.441], ["La", 0.0601, 0.7081, 0.6937], ["La", 0.6958, 0.1168, 0.3988], ["Sc", 0.7169, 0.6839, 0.8813], ["O", 0.0512, 0.9597, 0.3322], ["O", 0.4975, 0.7853, 0.6789], ["O", 0.7601, 0.3762, 0.7295], ["O", 0.7423, 0.5408, 0.9906], ["O", 0.0627, 0.3378, 0.0455], ["La", 0.6677, 0.3675, 0.1013], ["O", 0.6324, 0.0013, 0.6041], ["Sc", 0.9627, 0.113, 0.3749], ["O", 0.3071, 0.2754, 0.6134], ["La", 0.2155, 0.419, 0.7309], ["O", 0.0248, 0.3304, 0.7789], ["La", 0.7062, 0.9363, 0.1295], ["La", 0.4287, 0.1272, 0.6123], ["Sc", 0.0476, 0.5484, 0.4342], ["Sc", 0.2188, 0.9131, 0.8742], ["O", 0.1812, 0.9115, 0.5998], ["La", 0.8186, 0.6411, 0.1489], ["O", 0.8837, 0.3838, 0.1859], ["O", 0.1051, 0.4323, 0.5569], ["Sc", 0.3359, 0.8517, 0.6507], ["La", 0.9266, 0.3146, 0.6062], ["La", 0.7506, 0.1906, 0.8334], ["La", 0.9026, 0.8178, 0.4023], ["O", 0.9486, 0.5731, 0.2946], ["O", 0.8408, 0.2653, 0.4271], ["O", 0.5555, 0.4698, 0.5695], ["O", 0.8826, 0.4994, 0.5037], ["O", 0.5521, 0.7733, 0.1627], ["O", 0.2387, 0.0221, 0.9911], ["O", 0.745, 0.845, 0.7809], ["O", 0.4018, 0.8944, 0.497], ["O", 0.8765, 0.0874, 0.7177], ["O", 0.3552, 0.8991, 0.2198], ["O", 0.5062, 0.1947, 0.4465], ["La", 0.2056, 0.285, 0.4352], ["La", 0.5328, 0.3915, 0.3726], ["O", 0.2815, 0.6846, 0.6806], ["O", 0.5262, 0.3252, 0.967], ["Sc", 0.1481, 0.652, 0.9715], ["O", 0.9556, 0.8729, 0.6686], ["O", 0.0551, 0.2099, 0.2599], ["O", 0.1442, 0.4573, 0.3157], ["O", 0.051, 0.1634, 0.5233], ["Sc", 0.0518, 0.4634, 0.1633], ["Sc", 0.5787, 0.8521, 0.5251], ["O", 0.5091, 0.982, 0.0243], ["O", 0.6026, 0.2281, 0.2395], ["O", 0.1018, 0.0245, 0.7977], ["O", 0.4328, 0.4569, 0.1989], ["O", 0.7471, 0.7901, 0.5419], ["O", 0.2763, 0.2805, 0.8762], ["O", 0.6952, 0.4823, 0.2825], ["O", 0.3633, 0.9692, 0.7744], ["O", 0.5434, 0.1713, 0.7738], ["O", 0.6025, 0.5942, 0.7785], ["La", 0.7319, 0.5871, 0.6151], ["La", 0.1631, 0.0698, 0.174], ["O", 0.3078, 0.7597, 0.9431], ["O", 0.9948, 0.0804, 0.0467], ["O", 0.7387, 0.021, 0.942], ["O", 0.0825, 0.7951, 0.8855], ["La", 0.4097, 0.1395, 0.9433], ["O", 0.5427, 0.7605, 0.9242], ["La", 0.404, 0.6035, 0.5312], ["La", 0.4397, 0.0955, 0.2656], ["Sc", 0.4785, 0.7975, 0.3079], ["La", 0.9192, 0.4657, 0.8996], ["O", 0.3838, 0.5045, 0.8351], ["O", 0.7958, 0.7876, 0.0049], ["O", 0.8593, 0.6252, 0.7733], ["O", 0.0708, 0.7119, 0.4792], ["La", 0.3407, 0.402, 0.0327], ["O", 0.5843, 0.9446, 0.3431], ["O", 0.8571, 0.0031, 0.4759], ["Sc", 0.4413, 0.6718, 0.8189], ["La", 0.91, 0.9173, 0.8877], ["O", 0.3495, 0.4513, 0.417]]}, "run_times": ["r²SCAN and HSE06 on the channel's crystal in our DFT code (8 atoms): 41 s on 16 vCPUs (AMD EPYC).", "melt, quench and vibrations of the glass with PET-MAD, 6 runs (100 atoms): 939 to 1,345 s each on 4 vCPUs (Intel Xeon).", "r²SCAN relaxation of the glass in our DFT code, 6 runs (100 atoms): 107 to 653 s each on 16 vCPUs (AMD EPYC, Intel Xeon).", "levels of the glass in our DFT code, once with HSE06 and twice with dielectric-dependent PBE0, 6 runs (100 atoms): 253 to 316 s each on 16 vCPUs (AMD EPYC).", "melt and quench of the insulator on the channel with PET-MAD, 10 runs (225 atoms): 417 to 1,212 s each on 16 vCPUs (AMD EPYC, Intel Xeon).", "r²SCAN relaxation of the stack in our DFT code, 10 runs (225 atoms): 354 to 557 s each on 16 vCPUs (AMD EPYC, Intel Xeon)."]}